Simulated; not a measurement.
{"material": "RhTe₂ on Ge(001)", "family": "metallic compounds on silicon and germanium", "design": {"semiconductor": "Ge", "face": "(001)", "contact": "RhTe2"}, "name": "RhTe₂ on Ge(001)", "semiconductor": "Ge", "semiconductor_face": "(001)", "contact": "RhTe2", "contact_structure": "relaxed from COD 1538719", "contact_space_group": "P-3m1", "spin": "none, so any magnetic order is left out", "terminating_element": null, "segregated_element": null, "method": "Periodic cells of alternating semiconductor and contact, each with two interfaces and its own orientation of the contact, which takes the strain. The learned potential PET-MAD chose each cell's endings and arrangement. Our DFT code then relaxed all but the semiconductor's middle in r²SCAN (PAW, 480 eV). A barrier joins r²SCAN's Fermi level to the bulk's HSE06 band edges through the electrostatic potential in that middle, with spin–orbit coupling in the valence edge. It and the interface energy are means of the cell's two interfaces. The interface energy is against the bulk semiconductor and the strained contact, whose strain energy is the learned potential's, at the chemical potentials given, which are in the middle of any range that is left free, and against the pure element for any added atoms. That with no reservoir has each cell at the potentials that favour it least, of those that the two crystals allow. A relaxation has settled once its forces are under 0.12 eV/Å and the next step promises under 0.03 eV, or once they are under 0.35 eV/Å and two steps have gained under 0.03 eV.", "check_against_measurements": {"summary": "This method failed its comparison with measurements on such contacts. Against published barriers of 12 compound contacts on Si and Ge, half of them sputtered nitrides and most with one reading, it was 0.30 eV off (root mean square). The difference between two contacts was 0.36 eV off, which is worse than the 0.26 eV of predicting none, and had the right sign in only 7 of 18 pairs that differ by 0.2 eV or more. Three of the nitrides, including the worst miss, had an amorphous layer at the interface, which the calculation lacks, but it fails without them too. SiGe and interface energies are unchecked. So these values are this method's, and aren't known to be a real contact's.", "properties": {}}, "known_limit": "In the comparison with measurements, six of the seven contacts on Ge whose electron barriers were calculated under 0.35 eV measure 0.49 to 0.60 eV. So a low calculated electron barrier on Ge, or a high one for holes, is probably not a real contact's.", "notes": ["with one cell, the barrier is that of the arrangement found, and another search could give a different one", "every interface is clean and at 0 K; the search lets the outer 3 to 4 Å of each crystal mix, which for a reactive metal can take up most or all of the contact, as that may be only 11 Å thick", "the search is short and can miss the lowest arrangement, and the barriers have no image lowering or band bending", "the k-mesh is shifted to leave out the zone's centre, so states at a band's very edge aren't sampled; a negative barrier means that the Fermi level lies in the band, and its size is rough", "VASP supplied the band edges' small steps from the k-mesh to the true extrema, and the spin–orbit shift"], "caution": "Some of these results are doubtful; see the notes after them.", "electron_barrier_eV": 0.67, "hole_barrier_eV": -0.02, "hse06_band_gap_eV": 0.65, "interface_energy_J_per_m2": 0.78, "interface_energy_with_no_reservoir_J_per_m2": 0.78, "values_are": "means over the cells", "cells_without_a_result": 0, "barrier_standard_error_eV": 0.14, "barrier_standard_error_is": "from the 0.14 eV by which such a contact's cells usually scatter", "chemical_potentials_against_the_elements_eV": {"Ge": 0.0, "Rh": -0.65, "Te": -0.33}, "cells": [{"contact_face": "(10-10)", "contact_strains_percent": [2.7, -3.9], "area_angstrom2": 64.4, "formula": "Ge65Rh12Te24", "electron_barrier_eV": 0.67, "hole_barrier_eV": -0.02, "interface_energy_J_per_m2": 0.78, "k_mesh": [6, 2, 1], "largest_force_eV_per_angstrom": 0.07, "relaxation_settled": true, "thickest_mixed_layer_angstrom": 0.0, "contact_atoms": 36, "contact_atoms_over_3.6_angstrom_from_the_semiconductors": 23, "structure_from_the_learned_potential": {"lattice_angstrom": [[4.013, 4.013, 0.0], [-8.027, 8.027, 0.0], [0.241, -2.445, 37.255]], "species": ["Te", "Te", "Te", "Rh", "Rh", "Rh", "Te", "Te", "Te", "Ge", "Ge", "Ge", "Ge", "Ge", "Ge", "Ge", "Ge", "Ge", "Ge", "Ge", "Ge", "Ge", "Ge", "Ge", "Ge", "Ge", "Ge", "Ge", "Ge", "Ge", "Ge", "Ge", "Ge", "Ge", "Ge", "Ge", "Ge", "Ge", "Ge", "Ge", "Ge", "Ge", "Ge", "Ge", "Ge", "Ge", "Ge", "Ge", "Ge", "Ge", "Ge", "Ge", "Ge", "Ge", "Ge", "Ge", "Ge", "Ge", "Ge", "Ge", "Ge", "Ge", "Ge", "Ge", "Ge", "Ge", "Ge", "Ge", "Ge", "Ge", "Ge", "Ge", "Ge", "Ge", "Te", "Te", "Te", "Rh", "Rh", "Rh", "Te", "Te", "Te", "Te", "Te", "Te", "Rh", "Rh", "Rh", "Te", "Te", "Te", "Te", "Te", "Te", "Rh", "Rh", "Rh", "Te", "Te", "Te"], "cartesian_positions_angstrom": [[-6.737, 7.196, -12.795], [-3.927, 4.422, -12.584], [-1.259, 1.877, -12.65], [1.161, 1.595, -11.8], [-4.424, 6.785, -11.564], [-1.582, 4.109, -11.268], [1.015, 3.978, -10.791], [-2.01, 6.569, -10.561], [-4.624, 9.257, -10.485], [-5.851, 5.983, -9.784], [-1.978, 3.382, -8.856], [-5.956, 8.025, -8.457], [1.896, 4.805, -8.405], [-1.969, 7.988, -8.357], [-3.848, 3.92, -7.191], [-0.127, 4.028, -7.19], [3.968, 4.128, -7.173], [-4.003, 7.983, -6.986], [0.019, 2.066, -5.688], [-0.034, 5.993, -5.687], [-3.989, 5.924, -5.682], [-4.019, 10.094, -5.712], [-2.007, 10.033, -4.257], [2.007, 2.007, -4.257], [2.007, 6.02, -4.257], [-2.007, 6.02, -4.257], [-6.02, 8.027, -2.838], [2.007, 4.013, -2.838], [-2.007, 4.013, -2.838], [-2.007, 8.027, -2.838], [0.0, 8.027, -1.419], [-4.013, 8.027, -1.419], [4.013, 4.013, -1.419], [0.0, 4.013, -1.419], [-4.013, 6.02, 0.0], [-4.013, 10.033, 0.0], [0.0, 2.007, 0.0], [0.0, 6.02, 0.0], [2.007, 6.02, 1.419], [-2.007, 6.02, 1.419], [-2.007, 10.033, 1.419], [2.007, 2.007, 1.419], [-2.007, 4.013, 2.838], [-2.007, 8.027, 2.838], [-6.02, 8.027, 2.838], [2.007, 4.013, 2.838], [4.013, 4.013, 4.257], [0.0, 4.013, 4.257], [0.0, 8.027, 4.257], [-4.013, 8.027, 4.257], [-0.009, 2.003, 5.686], [0.015, 6.019, 5.684], [-4.027, 6.021, 5.685], [-4.026, 10.034, 5.677], [-2.003, 5.981, 7.084], [-6.047, 6.087, 7.11], [-6.029, 9.989, 7.108], [2.013, 6.004, 7.137], [-2.068, 8.039, 8.413], [2.042, 3.95, 8.518], [-1.962, 4.0, 8.578], [-6.103, 8.057, 8.646], [-0.094, 8.049, 9.816], [-3.992, 8.07, 9.936], [0.123, 3.947, 10.009], [3.89, 4.059, 10.133], [0.136, 6.081, 11.242], [-3.955, 6.03, 11.243], [-3.697, 10.0, 11.447], [-0.082, 2.037, 11.689], [-1.916, 5.37, 12.34], [-2.185, 2.851, 12.905], [-5.707, 6.33, 12.893], [-6.91, 8.562, 13.387], [-4.502, 9.604, 14.032], [1.114, 4.143, 14.286], [-1.657, 6.719, 14.537], [-2.02, 9.253, 15.119], [3.574, 3.937, 15.185], [0.877, 6.551, 15.232], [-3.632, 4.924, 16.23], [-0.745, 2.302, 16.297], [-6.128, 7.572, 16.366], [2.659, 3.09, 17.616], [0.008, 5.754, 17.668], [-2.717, 8.432, 17.62], [2.395, 5.471, 18.749], [-0.322, 8.152, 18.743], [-2.978, 10.822, 18.729], [0.771, 1.193, 19.832], [-1.968, 3.819, 19.9], [-4.582, 6.532, 19.827], [1.442, 4.545, 21.067], [-1.196, 7.216, 21.084], [-3.879, 9.963, 21.062], [1.155, 6.889, 22.266], [-1.478, 9.631, 22.155], [3.835, 4.317, 22.173], [-0.543, 2.579, 23.489], [-3.153, 5.274, 23.346], [-5.782, 8.026, 23.156]]}, "structure_relaxed_in_r2scan": {"lattice_angstrom": [[4.013, 4.013, 0.0], [-8.027, 8.027, 0.0], [0.258, -2.475, 37.22]], "species": ["Te", "Te", "Te", "Rh", "Rh", "Rh", "Te", "Te", "Te", "Ge", "Ge", "Ge", "Ge", "Ge", "Ge", "Ge", "Ge", "Ge", "Ge", "Ge", "Ge", "Ge", "Ge", "Ge", "Ge", "Ge", "Ge", "Ge", "Ge", "Ge", "Ge", "Ge", "Ge", "Ge", "Ge", "Ge", "Ge", "Ge", "Ge", "Ge", "Ge", "Ge", "Ge", "Ge", "Ge", "Ge", "Ge", "Ge", "Ge", "Ge", "Ge", "Ge", "Ge", "Ge", "Ge", "Ge", "Ge", "Ge", "Ge", "Ge", "Ge", "Ge", "Ge", "Ge", "Ge", "Ge", "Ge", "Ge", "Ge", "Ge", "Ge", "Ge", "Ge", "Ge", "Te", "Te", "Te", "Rh", "Rh", "Rh", "Te", "Te", "Te", "Te", "Te", "Te", "Rh", "Rh", "Rh", "Te", "Te", "Te", "Te", "Te", "Te", "Rh", "Rh", "Rh", "Te", "Te", "Te"], "cartesian_positions_angstrom": [[-6.721, 7.183, -12.764], [-3.929, 4.42, -12.588], [-1.276, 1.891, -12.68], [1.133, 1.586, -11.782], [-4.421, 6.764, -11.512], [-1.586, 4.102, -11.24], [1.01, 3.982, -10.794], [-2.003, 6.55, -10.538], [-4.683, 9.21, -10.464], [-5.787, 5.946, -9.721], [-1.975, 3.372, -8.841], [-5.969, 7.97, -8.416], [1.885, 4.794, -8.4], [-1.962, 7.963, -8.319], [-3.829, 3.925, -7.17], [-0.129, 4.029, -7.175], [3.953, 4.141, -7.153], [-4.001, 7.976, -6.967], [0.015, 2.079, -5.672], [-0.035, 5.993, -5.675], [-3.992, 5.919, -5.668], [-4.013, 10.093, -5.709], [-2.007, 10.033, -4.257], [2.007, 2.007, -4.257], [2.007, 6.02, -4.257], [-2.007, 6.02, -4.257], [-6.02, 8.027, -2.838], [2.007, 4.013, -2.838], [-2.007, 4.013, -2.838], [-2.007, 8.027, -2.838], [0.0, 8.027, -1.419], [-4.013, 8.027, -1.419], [4.013, 4.013, -1.419], [0.0, 4.013, -1.419], [-4.013, 6.02, 0.0], [-4.013, 10.033, 0.0], [0.0, 2.007, 0.0], [0.0, 6.02, 0.0], [2.007, 6.02, 1.419], [-2.007, 6.02, 1.419], [-2.007, 10.033, 1.419], [2.007, 2.007, 1.419], [-2.007, 4.013, 2.838], [-2.007, 8.027, 2.838], [-6.02, 8.027, 2.838], [2.007, 4.013, 2.838], [4.013, 4.013, 4.257], [0.0, 4.013, 4.257], [0.0, 8.027, 4.257], [-4.013, 8.027, 4.257], [-0.007, 2.002, 5.684], [0.014, 6.02, 5.682], [-4.023, 6.02, 5.685], [-4.02, 10.032, 5.672], [-1.999, 5.985, 7.086], [-6.044, 6.082, 7.107], [-6.023, 9.986, 7.096], [2.013, 6.01, 7.129], [-2.062, 8.042, 8.409], [2.031, 3.95, 8.49], [-1.971, 4.001, 8.572], [-6.091, 8.052, 8.636], [-0.092, 8.036, 9.811], [-3.984, 8.052, 9.938], [0.117, 3.939, 9.984], [3.889, 4.04, 10.092], [0.133, 6.063, 11.219], [-3.95, 6.007, 11.249], [-3.659, 9.998, 11.421], [-0.146, 2.016, 11.628], [-1.897, 5.348, 12.339], [-2.226, 2.858, 12.884], [-5.692, 6.377, 12.898], [-6.968, 8.606, 13.363], [-4.503, 9.603, 13.999], [1.167, 4.193, 14.292], [-1.644, 6.779, 14.506], [-2.003, 9.3, 15.108], [3.596, 3.934, 15.181], [0.875, 6.591, 15.216], [-3.603, 4.976, 16.201], [-0.755, 2.303, 16.304], [-6.128, 7.587, 16.39], [2.67, 3.073, 17.599], [0.032, 5.785, 17.643], [-2.711, 8.445, 17.614], [2.388, 5.425, 18.742], [-0.329, 8.158, 18.732], [-2.991, 10.818, 18.725], [0.772, 1.189, 19.84], [-1.971, 3.796, 19.866], [-4.595, 6.53, 19.843], [1.457, 4.541, 21.047], [-1.175, 7.247, 21.064], [-3.874, 9.976, 21.056], [1.18, 6.888, 22.237], [-1.478, 9.647, 22.164], [3.843, 4.343, 22.163], [-0.542, 2.58, 23.48], [-3.164, 5.247, 23.352], [-5.8, 8.02, 23.163]]}}], "notes_on_the_results": {"notes": ["at hole barriers under 0.02 eV the Fermi level is inside r²SCAN's own valence band, whose holes may hold the barrier up"]}, "run_times": ["structure search with the learned potential PET-MAD (101 atoms): 482 s on 16 vCPUs (AMD EPYC).", "r²SCAN relaxation in our DFT code (101 atoms): 94 s on 16 vCPUs (AMD EPYC).", "r²SCAN single point in our DFT code (101 atoms): 350 s on 16 vCPUs (AMD EPYC)."]}